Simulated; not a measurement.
{"formula": "Hf9Mo4Fe", "space_group": "P6_3/mmc", "property": "magnetic ground state among collinear orders", "method": {"name": "r²SCAN", "program": "dft", "known_error": "On metals of V to Ni other than oxides and halides in our tests, it told rightly whether a magnet has a net moment or is an antiferromagnet in 82 of 96, made strong magnets' net moments 14% too large on average, and gave moments to 13 of 22 that have no magnetic order. Its competing phases and elements may have used any of our builds. Put on one zero, their energies agreed within 0.13 meV per atom in nine of ten, but about one magnetic run in fifty ended in another state."}, "notes": ["The moments are spins alone, and a site's is that within a sphere whose radius is about 0.4 of its atom's shortest bond.", "A label such as Hf1 counts that element's sites, in the structure's order.", "The values with spin–orbit coupling rest on a further run, with no atom moved and the spins started along c. All the others leave it out.", "Moments that are too large can reverse the polarisation's sign, as they do in iron.", "r²SCAN puts the magnetic metals Cr, Fe and Co too low in energy beside many of their compounds, so one that has been made can seem unstable, most of all where that element is among its competing phases.", "In our tests r²SCAN made most magnetic metals' net moments too large, a few by over half. A weak moment can be several times too large, and even a large one may not be real."], "caution": "Some of these results are doubtful; see the notes after them.", "structure": {"cell": {"a": 8.664, "c": 8.392}, "sites": [["Hf", "6h", 0.5408, 0.0816, 0.25], ["Hf", "12k", 0.202, 0.404, 0.0588], ["Mo", "2a", 0, 0, 0], ["Mo", "6h", 0.8888, 0.7776, 0.25], ["Fe", "2c", "1/3", "2/3", 0.25]], "relaxed_in": "r²SCAN", "starting_structure": "a calculated one from the Materials Project"}, "values": {"magnetic_order": "ferromagnetic", "kind_of_order_is_decided_in_this_method": false, "net_moment_μB_per_formula_unit": 1.11, "magnetisation_T": 0.047, "site_moments_μB": {"Hf1": 0.03, "Mo2": 0.07, "Fe": 0.95}, "spin_polarisation_at_fermi_level_percent": -9, "with_spin_orbit": {"sizes_of_spin_moments_μB": {"Fe": 0.84}, "net_spin_moment_μB_per_formula_unit": 0.86}, "without_it_on_the_same_k_points": {"sizes_of_spin_moments_μB": {"Fe": 0.9}, "net_spin_moment_μB_per_formula_unit": 1.01}, "list_of_orders": [{"order": "spins opposed in half of the Fe–Fe pairs at 6.53 Å", "energy_meV_per_magnetic_atom": -1.0}, {"order": "parallel spins", "energy_meV_per_magnetic_atom": 0}, {"order": "spins opposed in 2/3 of the Fe–Fe pairs at 6.53 Å", "energy_meV_per_magnetic_atom": 1.1}, {"order": "spins opposed in all of the Fe–Fe pairs at 6.53 Å (0.7 μB on Fe)", "energy_meV_per_magnetic_atom": 3.6}]}, "ground_state": {"method": "r²SCAN", "program": "dft", "energy_above_hull_meV_per_atom": 13}, "notes_on_the_results": {"notes": ["By their coarse meshes of k-points, the list's energies can be several meV off.", "The polarisation is averaged over about 0.1 eV, and is negative since it favours the minority spin.", "The magnetic order is undecided, since the lowest states are too close to rank with confidence. One of them has opposed spins and no net moment, and the values are for another. DFT often gives a metal weak moments that the real one lacks, so this one's may not be real.", "No state is clearly lower than this one, of those found from nine collinear starts. The list's distances and energies, per Fe, are from rougher runs with fewer k-points, on the structure relaxed from parallel spins. With the full k-points, and relaxed only where that promised a gain, the best other state lies 0.8 meV per Fe lower. That is so slight that parallel spins are shown by convention. The list leaves out further states, from +5.8 up."]}}